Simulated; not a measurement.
{"formula": "NbCuZn11", "space_group": "C2/m", "property": "Bader charges", "method": {"name": "r²SCAN, with Bader's analysis of the density", "program": "our DFT code", "known_error": "In our tests on over 100 crystals, our DFT code's and VASP's mean charges of an element differed by 0.01 e in the median, and by about 0.3 e at most, in perchlorates, where our DFT code's match a calculation with all the electrons."}, "notes": ["Sites are numbered by element in the order of the structure's list, and are given only where an element's atoms differ by 0.05 e or more.", "A Bader charge is not an oxidation state: in a salt it's usually smaller, and in an alloy it also counts how the atoms share the space.", "Our own script averages the atoms' charges, and gives any maximum of the density on a bond between two like atoms of a non-metal or metalloid to those atoms.", "Electrons between the atoms, as in an electride, count as an atom's unless the density has a maximum there."], "values": {"mean_charges_e": {"Nb": 0.93, "Cu": -0.3, "Zn": -0.06}, "charges_of_unlike_sites_e": {"Zn1": -0.03, "Zn2": -0.1, "Zn3": -0.08, "Zn4": -0.02}, "mean_basin_volumes_Å3": {"Nb": 17.8, "Cu": 12.8, "Zn": 13.8}}, "structure": {"cell": {"a": 5.09, "b": 11.933, "c": 6.511, "beta": 112.98}, "sites": [["Nb", "2a", 0, 0, 0], ["Cu", "2d", 0, 0.5, 0.5], ["Zn", "2c", 0, 0, 0.5], ["Zn", "4e", 0.25, 0.25, 0], ["Zn", "8j", 0.1006, 0.3963, 0.2103], ["Zn", "8j", 0.184, 0.172, 0.3505]], "relaxed_in": "r²SCAN", "starting_structure": "a calculated one from the Alexandria database"}, "ground_state": {"method": "r²SCAN", "program": "our DFT code", "energy_above_hull_meV_per_atom": 36, "magnetic_order": "none"}, "run_times": {"this_property": ["Our DFT code, r²SCAN single point with Bader charges (13 atoms, 540 k-points): 32 s on 16 vCPUs (Intel Xeon)."]}}